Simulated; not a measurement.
{"material": "amorphous Al₅₇Sr₄₃ oxide", "family": "amorphous high-κ oxides", "design": {"base": "Al", "second": "Sr", "second_percent": 43, "third": null, "third_percent": 0, "fourth": null, "fourth_percent": 0, "nitrogen": 0}, "nominal_atomic_percent": {"Al": 24.95, "O": 56.24, "Sr": 18.82}, "method": "The learned potential PET-MAD-S 1.6 cooled 6 melts of about 99 atoms (starting temperature 3500 to 3900 K) at 77 to 87 K/ps, with its pressure corrected to DFT's, to 45% of their starting temperature, and then to 300 K in a few ps. r²SCAN+rVV10 then relaxed each glass's atoms and volume at 0 K. Springs kept the hot anions from pairing. So fast a quench leaves more disorder than a real glass has, and the composition may really crystallise or unmix. VASP then calculated the cells in r²SCAN+rVV10 at one k-point, without spin. A learned potential proposes how the ions follow a strain or a field, and directions in which it slides are pinned. That can leave one cell's modulus a fifth too high. The moduli are Voigt's averages, an upper bound. Neighbours are counted within 1.32 times the cation's usual distance to its three nearest anions, and their means are over the cations. The mean bond length averages each kind of bond's median. The formation energy is from the elements' crystals and molecules, with no correction. The electrons' responses are plain r²SCAN's. The spectrum is of independent electrons on a finer mesh, with the empty bands raised by HSE06's shift. Tauc's line is fitted where α is 30,000 to 200,000 per cm, and no gap is given where it ends well below the cells' lowest transitions. The index is at 633 nm, from ε∞ in a finite field, with that spectrum's dispersion.", "check_against_measurements": {"summary": "Against measurements on dense films and bulk glasses of oxides and oxynitrides, this method's mean error, and its root-mean-square error in a change, were: density 1% low and 5% (45 cases); Young's modulus 18% low and 21% (29 cases); index 1% high and 3% (34 cases); dielectric constant κ 3% low and 37% (76 cases); Tauc gap 13% low and 23% (31 cases, and 1 with no value). Over amorphous materials of all sorts, they were 1% high and 2% for 50 bond lengths, and 1% high and 13% for 53 coordination numbers. No formation energy or thermal conductivity was compared.", "properties": {"density": {"bar": "met", "least_change_taken_as_resolved": "12%"}, "Young's modulus": {"bar": "missed, with an error in a change of 21% (23% among films), against a bar of 11% and 64% for predicting no change", "least_change_taken_as_resolved": "26%"}, "refractive index": {"bar": "missed, with an error in a change of 4.1% among films, against a bar of 3.5% and 19% for predicting no change", "least_change_taken_as_resolved": "7%"}, "dielectric constant κ": {"bar": "missed, with an error in a change of 37% (45% among films), against a bar of 15% and 90% for predicting no change", "least_change_taken_as_resolved": "57%"}, "Tauc gap": {"bar": "missed, with an error in a change of 23%, against a bar of 9% and 39% for predicting no change", "least_change_taken_as_resolved": "26%"}, "mean bond length": {"bar": "missed, with an error in a change of 2.7% among films, against a bar of 2% and 22% for predicting no change", "least_change_taken_as_resolved": "4%"}, "mean coordination number": {"bar": "missed, with an error in a change of 13% (15% among films), against a bar of 10% and 69% for predicting no change", "least_change_taken_as_resolved": "17%"}}}, "density_g_per_cm3": {"mean": 3.667, "standard_error": 0.021, "cells": 6}, "youngs_modulus_gpa": {"mean": 83.145, "standard_error": 1.671, "cells": 5}, "refractive_index": {"mean": 1.692, "standard_error": 0.004, "cells": 4}, "static_dielectric_constant": {"mean": 9.82, "standard_error": 0.162, "cells": 4}, "tauc_gap_ev": {"mean": 4.843, "standard_error": 0.085, "cells": 4}, "mean_coordination": {"mean": 5.1, "standard_error": 0.035, "cells": 6}, "mean_bond_length_angstrom": {"mean": 2.216, "standard_error": 0.007, "cells": 6}, "formation_energy_ev_per_atom": {"mean": -3.234, "standard_error": 0.007, "cells": 6}, "neighbours": {"Al": {"O": {"number": 4.047, "median_distance_angstrom": 1.765}}, "O": {"Al": {"number": 1.793, "median_distance_angstrom": 1.765}, "Sr": {"number": 2.177, "median_distance_angstrom": 2.588}}, "Sr": {"O": {"number": 6.491, "median_distance_angstrom": 2.588}}}, "spectrum": {"note": "Near and below the gap it includes the defect states that so fast a quench leaves.", "photon_energy_ev": [3.8, 4.3, 4.8, 5.3, 5.8, 6.3, 6.8, 7.3, 7.8], "epsilon_2": [0.0, 0.0, 0.013, 0.08, 0.222, 0.416, 0.642, 0.965, 1.415]}, "notes_on_the_results": {"remarks": ["Cell 2 gave no elastic constants. They came out unstable, which this method's noise can cause.", "HSE06's highest filled and lowest empty levels at Γ, which may be a defect's, lie 4.67, 4.61, 4.81, 4.61 eV apart in the cells. It puts the six levels on each side of the gap 1.08 eV further apart, on average, than r²SCAN does.", "Tauc's line is fitted to the cells' mean r²SCAN spectrum of independent electrons, raised by that much, where α is 30,000 to 200,000 cm⁻¹. α first reaches 10,000 cm⁻¹ at 5.30 eV and 100,000 cm⁻¹ at 6.65 eV.", "The cells' own indices are 1.692, 1.698, 1.698, 1.681, and those cells' mean density is 3.655 g/cm³."]}, "run_times": ["melt and quench on the learned potential PET-MAD-S 1.6 (with VASP's single points, to correct its pressure), 6 runs (96 to 103 atoms): 6,381 to 8,165 s each on 4 vCPUs (AMD EPYC).", "r²SCAN+rVV10 relaxation in VASP, 6 runs (96 to 103 atoms): 229 to 1,007 s each on 16 vCPUs (AMD EPYC, Intel Xeon).", "r²SCAN response to a field in VASP, 4 runs (96 to 103 atoms): 702 to 1,500 s each on 16 vCPUs (AMD EPYC, Intel Xeon).", "r²SCAN+rVV10 force constants in VASP, 4 runs (96 to 103 atoms): 421 to 642 s each on 16 vCPUs (AMD EPYC, Intel Xeon).", "r²SCAN+rVV10 elastic constants in VASP, 5 runs (96 to 103 atoms): 750 to 1,150 s each on 16 vCPUs (AMD EPYC, Intel Xeon).", "HSE06 levels in VASP, 4 runs (96 to 103 atoms): 157 to 298 s each on 16 vCPUs (AMD EPYC, Intel Xeon).", "r²SCAN optical spectrum in VASP, 4 runs (96 to 103 atoms): 396 to 681 s each on 16 vCPUs (AMD EPYC, Intel Xeon).", "r²SCAN+rVV10 elastic constants in VASP, with no result: 767 s on 16 vCPUs (AMD EPYC)."]}